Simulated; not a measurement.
{"formula": "FeCo3Ga2", "space_group": "P-3m1", "property": "surface energy and work function", "of": {"face": "(0 0 0 1)", "termination": "half a plane of Ga, with Co at 0.82 Å and Ga at 1.71 Å beneath it as cut"}, "method": {"name": "r²SCAN on a slab", "program": "dft", "known_error": "In our r²SCAN tests on four faces of Fe and Ni, work functions were 0.25 to 1.0 eV too low, and Fe's mean surface energy matched measurement; other magnets' are untested."}, "notes": ["The slab was started in the crystal's magnetic order, and no other was tried at the face.", "The surface stress is rough: in our test on one face of a metal, it went from 0.8 to 1.9 N/m with the mesh and the thickness.", "The moments are sizes, for each element's outermost atoms, however deep those lie. Each is within a sphere whose radius is about 0.4 of its atom's shortest bond, so a change in that bond at the face changes the value by that alone.", "The cut leaves half of one plane on each side, and a face that ends in a whole plane can have very different values.", "The cut breaks 42.9 Co–Ga (2.46 to 2.53 Å), 21.4 Co–Co (2.84 Å) and 21.4 Ga–Ga (2.88 Å) bonds per nm², for the two new faces together.", "The slab is bare and stoichiometric. A learned potential (PET-OMat) chose its cut and starting positions, from which r²SCAN relaxed it. A reconstruction may have been missed, and no other thickness was tried.", "The remaining notes are on the crystal's structure and ground state.", "r²SCAN puts the magnetic metals Cr, Fe and Co too low in energy beside many of their compounds, so one that has been made can seem unstable, most of all where that element is among its competing phases.", "r²SCAN can give a metal moments that are too large, or that the real one lacks, and can choose the wrong order."], "caution": "The crystal's structure or ground state is in some doubt; see the notes after the results.", "values": {"surface_energy_J_per_m2": 2.05, "work_function_eV": 4.56, "tensile_surface_stress_averaged_over_directions_N_per_m": 1.2, "outer_atoms_move_out_from_slab_middle_A": {"Ga": -0.09}, "moment_within_spheres_of_topmost_atoms_μB": {"Co": 1.48, "Fe": 2.92}, "their_moment_within_spheres_in_the_crystal_μB": {"Co": 0.88, "Fe": 2.99}}, "structure": {"cell": {"a": 4.02, "c": 9.912}, "sites": [["Fe", "2d", "1/3", "2/3", 0.1647], ["Co", "2c", 0, 0, 0.2497], ["Co", "2d", "1/3", "2/3", 0.4172], ["Co", "2d", "1/3", "2/3", 0.9169], ["Ga", "1a", 0, 0, 0], ["Ga", "1b", 0, 0, 0.5], ["Ga", "2d", "1/3", "2/3", 0.6724]], "relaxed_in": "r²SCAN", "starting_structure": "a guess, made by putting other elements into another crystal's structure, and relaxing or resizing it with learned potentials", "slab": {"atoms": 48, "thickness_A": 19.8, "surface_cell": {"a": 4.02, "b": 6.96, "gamma": 90.0}}}, "ground_state": {"method": "r²SCAN", "program": "dft", "energy_above_hull_meV_per_atom": 8, "magnetic_order": "antiferromagnetic"}, "notes_on_the_results": {"notes": ["Another cut of this face gives 1.94 J/m², as the mean of its two sides.", "Another cut of this face gives 1.85 J/m², as the mean of its two sides.", "The remaining notes are on the crystal's structure and ground state.", "Learned potentials relaxed some other structures of this formula and put them higher, and DFT didn't calculate them, so one may still be lower."]}, "run_times": {"this_property": ["The learned potential PET-OMat, first guess at the structure, which DFT may not use (24 atoms): 10 s on 4 vCPUs (AMD EPYC).", "The learned potential PET-OMat, screening and relaxations of candidate slabs, 3 runs (at most 96 atoms): from 24 s (1 face) to 2.3 min (6 faces) on 16 vCPUs (AMD EPYC), summing to 3.8 min.", "r²SCAN relaxation in a fixed cell, 7 runs (spin-polarised, cell with vacuum): from 46 s (24 atoms, 81 k-points, 5 steps) to 18 min (96 atoms, 18 k-points, 7 steps) on 16 vCPUs (AMD EPYC), summing to 52 min.", "r²SCAN single point, 11 runs (spin-polarised): from 39 s (24 atoms, 784 k-points) to 23 min (96 atoms, 42 k-points, cell with vacuum) on 16 vCPUs (AMD EPYC), summing to 75 min.", "Together these used 35 vCPU-hours.", "These runs were for 7 cuts of its faces together."]}}